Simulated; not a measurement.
{"formula": "Nb4Mo2C3As3", "space_group": "C2/c", "property": "Bader charges", "method": {"name": "r²SCAN, with Bader's analysis of the density", "program": "our DFT code", "known_error": "In our tests on over 100 crystals, our DFT code's and VASP's mean charges of an element differed by 0.01 e in the median, and by about 0.3 e at most, in perchlorates, where our DFT code's match a calculation with all the electrons."}, "notes": ["A Bader charge is not an oxidation state: in a salt it's usually smaller, and in an alloy it also counts how the atoms share the space.", "Our own script averages the atoms' charges, and gives any maximum of the density on a bond between two like atoms of a non-metal or metalloid to those atoms.", "Electrons between the atoms, as in an electride, count as an atom's unless the density has a maximum there."], "structure": {"cell": {"a": 9.892, "b": 5.712, "c": 12.353, "beta": 105.5}, "sites": [["Nb", "8f", 0.1157, 0.087, 0.0966], ["Nb", "8f", 0.2191, 0.0805, 0.4033], ["Mo", "8f", 0.0528, 0.4181, 0.9146], ["C", "4c", 0.25, 0.25, 0], ["C", "8f", 0.0854, 0.2453, 0.4999], ["As", "4e", 0, 0.899, 0.25], ["As", "8f", 0.1578, 0.4252, 0.2502]], "relaxed_in": "r²SCAN", "starting_structure": "a calculated one from the Open Quantum Materials Database"}, "values": {"mean_charges_e": {"Nb": 1.52, "Mo": 1.04, "C": -1.73, "As": -0.99}, "mean_basin_volumes_Å3": {"Nb": 12.4, "Mo": 13.0, "C": 11.2, "As": 19.7}}, "ground_state": {"method": "r²SCAN", "program": "our DFT code", "energy_above_hull_meV_per_atom": 46, "magnetic_order": "none"}, "run_times": {"this_property": ["Our DFT code, r²SCAN single point with Bader charges (24 atoms, 288 k-points): 43 s on 16 vCPUs (Intel Xeon)."]}}